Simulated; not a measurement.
{"formula": "BaTi5O11", "space_group": "P2_1/c", "property": "point defect", "of": {"defect": "Ta on Ti's site", "site": ["Ti", "4e", 0.4764, 0.5095, 0.7314]}, "method": {"name": "r²SCAN supercell at one k-point, searched from several starting structures in PBEsol, relaxed in VASP, given its energies by single points in our DFT code, corrected for its size, and set against HSE06's band edges, with VASP's changes of energy in a larger supercell of 272 atoms", "program": "VASP 6.6.1 for the supercells' structures, with our DFT code for their energies, our DFT code for the band edges and the permittivity, and pydefect 0.10.1 for the correction", "known_error": "Twenty donors' levels were 0.15 eV from measured ones on average, but the seven deeper than 0.1 eV were 0.4 off and the worst 1.4; formation energies were 0.5 eV off for Schottky and Frenkel pairs, nearly all in halides, and a like calculation of neutral oxygen vacancies was 0.8 eV off; those tests had no larger supercell. All those tests but the oxygen vacancies' had VASP's energies for the supercells, and not our DFT code's. The cells weren't relaxed again in our DFT code, which would usually change the energies only slightly."}, "notes": ["Only the nearest neighbours are listed, so longer bonds may be left out. An element's sites are numbered in the order in which the structure lists them. In such a compound of Ti, HSE06's gap may be too wide as well as too narrow, and the levels' depths err with it. The edges' error also passes into the formation energies of charged states, and of those with a shallow or localised carrier.", "Spin–orbit coupling is left out, though it is strong in the 5d shell of Ta, so any level or spin that involves that shell is less sure.", "The remaining notes are on the crystal's structure and ground state.", "In a wide-gap oxide of Ti, V, Nb, Ta, Mo or W, the gap in r²SCAN is typically 0 to 15% below the measured edge of absorption, by our tests."], "caution": "Some of these results are doubtful; see the notes after them.", "structure": {"cell": {"a": 7.545, "b": 14.091, "c": 9.939, "beta": 130.28}, "sites": [["Ba", "4e", 0.0344, 0.0823, 0.2346], ["Ti", "4e", 0.0239, 0.661, 0.6559], ["Ti", "4e", 0.2395, 0.1758, 0.6894], ["Ti", "4e", 0.295, 0.6611, 0.0512], ["Ti", "4e", 0.4764, 0.5095, 0.7314], ["Ti", "4e", 0.4906, 0.1743, 0.07], ["O", "4e", 0.0195, 0.6037, 0.84], ["O", "4e", 0.0123, 0.7477, 0.0063], ["O", "4e", 0.2114, 0.5716, 0.6713], ["O", "4e", 0.2346, 0.2394, 0.8709], ["O", "4e", 0.2474, 0.0871, 0.0254], ["O", "4e", 0.2666, 0.7412, 0.8749], ["O", "4e", 0.2809, 0.0833, 0.5835], ["O", "4e", 0.2991, 0.5909, 0.2281], ["O", "4e", 0.4799, 0.2412, 0.2428], ["O", "4e", 0.4988, 0.0979, 0.9119], ["O", "4e", 0.5063, 0.5745, 0.1065]], "relaxed_in": "r²SCAN", "starting_structure": "a measured one from the Crystallography Open Database"}, "values": {"host_band_gap_eV": 4.29, "stable_charges": [1], "further_charges_may_be_stable": true, "transition_levels": [], "formation_energy_with_fermi_level_at_valence_band_top_eV": {"+1": -3.59}, "formation_energy_with_fermi_level_in_mid_gap_eV": -1.45, "growth_for_these_energies": {"favours_the_defect": "most", "chemical_potentials_from_elements_at_0_K_eV": {"Ta": -1.78, "Ti": -2.45}, "in_equilibrium_with": ["solid TiO₂ from the Materials Project", "solid Ti₁₅TaO₃₂ (structure by analogy)"]}}, "ground_state": {"method": "r²SCAN", "program": "our DFT code", "energy_above_hull_meV_per_atom": 1, "magnetic_order": "none"}, "notes_on_the_results": {"notes": ["Charges from +1 to −1 were calculated, in a supercell of 136 atoms whose images lie 9.9 Å apart. There, at one mean-value k-point, away from Γ, VASP relaxed 59 defect structures with PBEsol, and then, with r²SCAN, the best at each charge that the defect held. A relaxation stops, often at its first step in the second functional, once it is predicted to gain under 4 meV more in the first or 8 meV in the second, and that gain is counted. One that runs out of steps may have up to 50 meV left. The size correction (after Kumagai and Oba) uses a static permittivity of 41 to 60 by axis. Each of three sites of Ti had its own search through the charges. The numbers here are for the site Ti4, on which the defect costs least in r²SCAN, to within 0.05 eV, at a charge of 0. Of the five sites that Ti has, only three were calculated.", "Aligned by the mean electrostatic potential, HSE06's valence-band top lies 0.66 eV below r²SCAN's, and its conduction-band bottom 0.51 eV above r²SCAN's, whose gap is 3.12 eV with the supercell's settings. Unless it is said below, a deep level stays put while those edges move, so its depth changes by that edge's shift.", "The formation energies and levels are from single points in our DFT code with r²SCAN, at the same k-point, on the structures that VASP relaxed: the perfect cell's and the defect's at a charge of +1, and also as the trapped electron distorts it. The elements' energies are our DFT code's too, as the chemical potentials are. The structures, the spins, the orbitals that decide which states count, the changes in the larger supercell and the relaxation that follows a capture are VASP's. So are r²SCAN's own gap and band edges above, and the energy by which the perfect crystal traps a carrier, which therefore compares only roughly with the energies here. Any other structure's energy is VASP's, plus the two codes' difference at the nearest of those charges.", "With r²SCAN, VASP also relaxed the states that are stable or nearly so in a larger supercell, of 272 atoms whose images lie 15.3 Å apart, and corrected them likewise. That changed their energies by 0.00 eV at +1 and 0.00 eV at 0 with the electron trapped. The results include those changes, while the structures, the relaxation that follows a capture and any other state's energy are the first cell's. Counting from the valence-band top, the first cell alone gave (+1/0) at 3.86 eV. Not all of that is settled.", "It isn't known whether the defect can turn negative.", "At a charge of +1, it has 6 O at 1.93 to 2.07 Å, where Ti had 6 O at 1.86 to 2.11 Å. At a charge of 0 the defect has the localised electron. 65% of its orbital is on one Ti, with 15% in all on two more Ti nearby. The first Ti's 6 bonds to O, of 1.84 to 2.13 Å, change by between −0.02 and +0.09 Å.", "These energies put the crystal 1 meV per atom above its competing phases of other formulas, which is within the functional's error, so it is taken as level with them, which narrows the chemical potentials' range or fixes them.", "The following capture's numbers are only for information, and aren't settled, since the energy of one of its two charges isn't. At a charge of 0 the defect can capture a hole from the valence-band top, which frees 3.86 eV. The atoms then move, by 1.5 amu^½ Å in mass-weighted distance, and give 0.76 eV to phonons, so the emission peaks at 3.10 eV. Of that relaxation, 0.24 eV is the correction for the cell's size, mostly for the ions' polarisation beyond it. The motion and its forces are only those within the cell. By the forces that set off that motion, the phonons' mean energy is 78 meV, and so the Huang–Rhys factor is 9.7. That makes the band 0.58 eV wide at half its height in the cold, and 0.61 eV at 300 K. The two states' parabolas cross 3.1 eV up, which is the classical barrier to capture without light. Any error in HSE06's gap passes into these energies.", "Where Ta has a partly filled d or f shell, its levels are less sure, since r²SCAN misplaces such a shell. At a charge of −1 the extra electrons spread widely from each of the search's usual starting structures that settled in PBEsol, whose conduction band lies too low. So four distorted starting structures were relaxed again at a k-point where that band lies 0.13 eV higher. None gave a settled structure with those electrons localised in the gap. A DX centre isn't ruled out.", "The levels on the other sites are only for information, and are from r²SCAN's energies in the first supercell, counted from HSE06's valence-band top. On Ti3 it costs 0.21 eV more in mid-gap, and has (+1/0) at 3.90 eV. On Ti5 it costs 0.32 eV more in mid-gap, and has (+1/0) at 3.84 eV.", "An electron traps itself beside it by 0.44 eV, and in the perfect crystal by 0.36 eV, both by VASP, so the defect hardly binds it, and the energy and levels at a charge of 0 aren't counted.", "These numbers aren't settled, and are only for information. With the Fermi level at the valence-band top, the formation energy came out at 0.27 eV at a charge of 0. A localised carrier's energy is from an orbital of the distorted cell without it, and moves with its band edge from r²SCAN to HSE06. Counted from the valence-band top, the runs put the level (+1/0) at 3.86 eV.", "O₂ is taken as no richer than at 1000 K and 1 bar, and all else is at 0 K. With the Fermi level less than 3.59 eV above the valence-band top its energy is below zero, so it would form until it had pushed the Fermi level back."]}, "run_times": {"this_property": ["Our DFT code, r²SCAN single point, 4 runs: from 27 s (68 atoms, 12 k-points) to 2.5 min (136 atoms, 1 k-point) on 4 vCPUs (Intel Xeon), summing to 5.5 min.", "Our DFT code, HSE06 single point with band energies (68 atoms, 8 k-points, bands at 4 k-points): 9.8 min on 32 vCPUs (Intel Xeon).", "Our DFT code, r²SCAN single point with band energies, 2 runs (68 atoms, 24 k-points): 56 s (bands at 4 k-points) and 91 s (bands at 12 k-points) on 4 vCPUs.", "Our DFT code, r²SCAN DFPT Γ-point phonons, permittivity and Born charges with their ground state (68 atoms, 12 k-points, further k-points of its own for the field's response): 8.8 min on 16 vCPUs (AMD EPYC).", "pydefect, finite-size charge corrections, 82 runs: 2 to 10 s each on 4 vCPUs (AMD EPYC), summing to 4.8 min.", "Its runs, timed or not, include those on the perfect crystal, and any on an element, but not those behind its hull of competing phases."]}}